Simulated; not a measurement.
{"formula": "MgSbO2Br", "space_group": "P2_1/m", "property": "Bader charges", "method": {"name": "r²SCAN+rVV10, with Bader's analysis of the density", "program": "our DFT code", "known_error": "In our tests on over 100 crystals, our DFT code's and VASP's mean charges of an element differed by 0.01 e in the median, and by about 0.3 e at most, in perchlorates, where our DFT code's match a calculation with all the electrons."}, "notes": ["Sites are numbered by element in the order of the structure's list, and are given only where an element's atoms differ by 0.05 e or more.", "A Bader charge is not an oxidation state: in a salt it's usually smaller, and in an alloy it also counts how the atoms share the space.", "Our own script averages the atoms' charges, and gives any maximum of the density on a bond between two like atoms of a non-metal or metalloid to those atoms.", "The values leave out spin–orbit coupling.", "The remaining notes are on the crystal's structure and ground state.", "The gap in r²SCAN+rVV10 is typically 20 to 30% too narrow, by our tests."], "values": {"mean_charges_e": {"Mg": 1.75, "Sb": 1.91, "O": -1.45, "Br": -0.77}, "charges_of_unlike_sites_e": {"O1": -1.52, "O2": -1.37}, "mean_basin_volumes_Å3": {"Mg": 5.4, "Sb": 18.9, "O": 14.7, "Br": 33.4}}, "structure": {"cell": {"a": 6.109, "b": 3.935, "c": 7.33, "beta": 98.92}, "sites": [["Mg", "2e", 0.1154, 0.25, 0.3901], ["Sb", "2e", 0.1834, 0.25, 0.896], ["O", "2e", 0.0009, 0.25, 0.6406], ["O", "2e", 0.9694, 0.25, 0.1043], ["Br", "2e", 0.5141, 0.25, 0.3081]], "relaxed_in": "r²SCAN+rVV10", "starting_structure": "a calculated one from the Alexandria database"}, "ground_state": {"method": "r²SCAN+rVV10", "program": "our DFT code", "energy_above_hull_meV_per_atom": 34, "magnetic_order": "none"}, "run_times": {"this_property": ["Our DFT code, r²SCAN+rVV10 single point with Bader charges (10 atoms, 210 k-points): 22 s on 4 vCPUs (Intel Xeon)."]}}